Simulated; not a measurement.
{"formula": "C5H6AgClN2O4", "space_group": "P-1", "property": "band gap under pressure", "method": {"name": "r²SCAN+rVV10, from cells of slightly less and more volume with the shape and atoms relaxed, at 0 K", "program": "dft", "known_error": "In our tests of r²SCAN on nine mostly stiff crystals without moments, the gap's dE/d ln V was on average 1.0 eV from the measured one and its dE/dP 7 meV per GPa, though a soft crystal's error per GPa can be many times that."}, "notes": ["Its molecules, chains or layers are only weakly bound to one another, so the modulus, and any slope per GPa, is rough.", "The remaining notes are on the crystal's structure and ground state.", "r²SCAN+rVV10 puts Cu's and Ag's filled d levels too high, so such a compound's gap is typically 0.6 to 1.1 eV too narrow, and can close."], "values": {"gap_slope_with_pressure_meV_per_GPa": -135, "gap_slope_with_log_volume_eV": 2.37, "least_direct_gap_slope_with_log_volume_eV": 2.87, "hydrostatic_bulk_modulus_GPa": 17.6}, "structure": {"cell": {"a": 4.991, "b": 8.864, "c": 9.461, "alpha": 93.17, "beta": 97.54, "gamma": 100.96}, "sites": [["Ag", "1a", 0, 0, 0], ["Ag", "1h", 0.5, 0.5, 0.5], ["C", "2i", 0.0312, 0.1967, 0.3619], ["C", "2i", 0.0272, 0.3895, 0.1942], ["C", "2i", 0.1155, 0.2567, 0.2377], ["C", "2i", 0.1439, 0.5467, 0.7275], ["C", "2i", 0.1398, 0.7321, 0.5659], ["O", "2i", 0.1664, 0.7992, 0.1898], ["O", "2i", 0.3991, 0.056, 0.8424], ["O", "2i", 0.4267, 0.2395, 0.6691], ["O", "2i", 0.4832, 0.6763, 0.084], ["N", "2i", 0.2306, 0.6064, 0.6098], ["N", "2i", 0.274, 0.1843, 0.1565], ["H", "2i", 0.0967, 0.0949, 0.4009], ["H", "2i", 0.0925, 0.4423, 0.1006], ["H", "2i", 0.2147, 0.4438, 0.759], ["H", "2i", 0.2071, 0.7751, 0.4688], ["H", "2i", 0.3776, 0.2522, 0.0896], ["H", "2i", 0.397, 0.1205, 0.2098], ["Cl", "2i", 0.4557, 0.7942, 0.1911]], "relaxed_in": "r²SCAN+rVV10", "starting_structure": "a measured one from the Crystallography Open Database"}, "ground_state": {"method": "r²SCAN+rVV10", "program": "dft", "energy_above_hull_meV_per_atom": 631, "band_gap_eV": 3.03, "magnetic_order": "none"}, "notes_on_the_results": {"notes": ["With 2% less and more volume (steps of 0.02 in ln V), and the shape and atoms relaxed, the pressure changes by +0.38 and −0.32 GPa, which is a bulk modulus of 17.6 GPa. Each 1% of volume changes a by 0.26%, b by 0.31% and c by 0.32%, and the angles too.", "The r²SCAN+rVV10 gap changes by −49 meV when squeezed and by +46 meV when stretched, so dE/d ln V is 2.37 eV and dE/dP is −134.7 meV per GPa.", "The least direct gap changes by −59 meV when squeezed and by +55 meV when stretched, so its dE/d ln V is 2.87 eV and its dE/dP is −162.8 meV per GPa."]}, "run_times": {"this_property": ["r²SCAN+rVV10 relaxation in a fixed cell, 11 runs (38 atoms, 108 k-points): from 24 s (1 step) to 78 s (7 steps) on 16 vCPUs (AMD EPYC), summing to 10 min.", "r²SCAN+rVV10 single point with band energies, 3 runs (38 atoms): from 11 s (30 k-points, bands at 29 k-points) to 18 s (24 k-points, bands at 77 k-points) on 16 vCPUs (AMD EPYC), summing to 44 s.", "Together these used 3.0 vCPU-hours."]}}